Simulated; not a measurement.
{"step": "SiH* → H* + Si*", "face": "TiSi(210)", "about": "Part of a network of reactions for the thermal atomic layer deposition of TiSi on itself. The slab was cut from the crystal at rev-vdW-DF2's lattice (a = 6.520, b = 3.632, c = 4.994 Å), and is 8.2 Å thick, with its lowest 56% of atoms held and Si outermost. In rev-vdW-DF2 it had the lowest surface energy of 38 endings of 9 low-index faces that aren't polar, each in its smallest cell, at chemical potentials midway between those of the film's equilibria with its two neighbouring solids. In rev-vdW-DF2's tests of this slab with Cl, CO and an adatom, a finer k-mesh than the energies' moved an energy of adsorption by up to 0.005 eV (0.3%), a wider cell (where the site was the same) by 0.006 eV (0.4%), and more held layers by 0.03 eV (1.6%), where the percentages are of those energies' mean size.", "method": "Plane-wave PAW DFT in our DFT code. rev-vdW-DF2 made the structures and vibrations, from starts that learned potentials proposed, and r²SCAN+rVV10, optB88-vdW and RPBE are single points on those structures. optB88-vdW is close kin to rev-vdW-DF2, so their agreement shows little, and RPBE has no dispersion, so it binds large fragments too weakly. A star marks what is adsorbed. Each fragment is alone in its cell on a clean face, where a film that grows is crowded and rough. Energies are electronic, with no zero-point energy unless they say so. The slab is Ti32Si32, with its lowest 36 atoms held, in a cell of 0.97 nm² by 22.5 Å, with a dipole correction. Its k-mesh is 2×2 shifted for structures and 3×3 shifted for energies, which are extrapolated from a Gaussian smearing of 0.2 eV. Each energy had a search for lower electronic states. rev-vdW-DF2's also tested for a magnet, and the other methods have spin only where it found one. Wavenumbers are with the slab held still, so by the reduced mass the stretch of a bond to one of its atoms is too low, by up to about half where that atom is much the lighter. Reactants and products are each at their lowest found, and apart, from runs that aren't among those timed here. Atoms count as bonded within 1.22 times the sum of their covalent radii plus 0.1 Å, and hollows of different stacking aren't told apart.", "search": "The learned potential PET-MAD began 18 scans and 40 guesses with the bonds half made, and refined the lowest, which it also tried at 24 other places. Another learned potential climbed from 32 copies of the lowest tops. DFT tried 3 of the lowest paths, and a lower one may exist. Moves between sites and conformers are taken to be faster than the step. One calculator jumped between all these structures, which is the likely cause of any warning on its trajectory's energy.", "known_errors": ["Against 15 barriers of small molecules on Ru, Rh, Ir and NiAl, derived from measurements (three are those of functionals that match molecular beams, one of them RPBE), the mean absolute error was 0.41 eV (46% of the mean size) in rev-vdW-DF2, 0.50 (55%) in r²SCAN+rVV10, 0.35 (39%) in optB88-vdW and 0.16 (18%) in RPBE. On average rev-vdW-DF2 put the 7 from the gas 0.56 eV (77%) too low, the 5 splittings on the surface 0.29 eV (31%) too low and the 3 recombinations 0.28 eV (22%) too high. In rev-vdW-DF2, 29 differences between them of over 0.2 eV (0.87 on average) were 58% off, and 86% had the right sign. So rev-vdW-DF2 missed our pass mark (0.2 eV and 25%, with differences under 50% off and 85% right in sign). RPBE met it. Trends between faces are barely tested. No measured case had a halogen, a precursor or a large ligand, or was on Mo or a silicide.", "A random 162 steps were searched again on PET-MAD alone, about three times as hard and from another seed. In rev-vdW-DF2 its top was over 0.1 eV lower (about 14% of a typical barrier) in 24, and that much higher in 11. Only 10 of the lower ones were converged saddles that lead to the products, and those were at most 0.5 eV lower.", "As a test of the program alone, VASP made r²SCAN+rVV10 single points on the same structures for 1099 steps of smaller fragments without spin. Its barriers differed from our DFT code's by a mean 0.004 eV (0.6% of their mean size), and by at most 0.03."], "outcome": "The top is a saddle that was converged on DFT's forces, with a negative curvature along its mode. DFT relaxations from its two sides gave the structures before and after it. Those could stop at 0.05 eV/Å, so either may be a shelf and no true minimum.", "top_above_the_reactants_eV": {"rev-vdW-DF2": 0.28, "r²SCAN+rVV10": 0.32, "optB88-vdW": 0.36, "RPBE": 0.32, "range": "0.08 eV, 25% of their mean size (0.08 eV without RPBE)"}, "reaction_energy_eV": {"rev-vdW-DF2": -0.08, "r²SCAN+rVV10": -0.12, "optB88-vdW": -0.01, "RPBE": -0.06, "range": "0.11 eV, of values near zero (0.11 eV without RPBE)", "signs": "too near zero to tell"}, "rates": {"about": "By transition-state theory, at kT/h over the highest in free energy of the top and the two sides, with no tunnelling, diffusion or count of equivalent paths. Where two fragments meet, a constant is per site, and is to be multiplied by both coverages. The adsorbate's atoms vibrate harmonically on a rigid slab, with imaginary modes and those under 50 cm⁻¹ raised to that, which understates the entropy of what is loosely bound.", "°C": [200, 300, 400], "forward": {"rev-vdW-DF2_zero_point_change_to_the_top_eV": -0.08, "rev-vdW-DF2_prefactor_over_the_top_at_300_°C_per_s": "1.0e+13", "log10_rate_constant_per_s": {"rev-vdW-DF2": [10.8, 11.2, 11.5], "r²SCAN+rVV10": [10.4, 10.9, 11.3], "optB88-vdW": [9.9, 10.5, 10.9], "RPBE": [10.3, 10.8, 11.2], "range": [0.9, 0.7, 0.6], "range_without_RPBE": [0.9, 0.7, 0.6]}}, "backward": {"rev-vdW-DF2_zero_point_change_to_the_top_eV": -0.06, "rev-vdW-DF2_prefactor_over_the_top_at_300_°C_per_s": "9.6e+12", "log10_rate_constant_per_s": {"rev-vdW-DF2": [9.7, 10.3, 10.7], "r²SCAN+rVV10": [8.9, 9.6, 10.2], "optB88-vdW": [9.5, 10.2, 10.7], "RPBE": [9.5, 10.1, 10.6], "range": [0.8, 0.7, 0.5], "range_without_RPBE": [0.8, 0.7, 0.5]}}}, "in_rev-vdW-DF2": {"apart": {"SiH*": "Si to 1 Si and 2 Ti; H to 1 Ti", "H*": "H to 1 Si and 2 Ti", "Si*": "Si to 2 Si and 3 Ti"}, "along_the_path": {"before": {"eV_against_the_top_on_the_structures_mesh": -0.13, "parting_Si1–H2_Å": 1.59, "bonded": "Si to 1 Si and 3 Ti; H to 1 Ti"}, "top": {"eV_against_the_top_on_the_structures_mesh": 0.0, "parting_Si1–H2_Å": 2.03, "bonded": "Si to 2 Si and 3 Ti; H to 2 Ti"}, "after": {"eV_against_the_top_on_the_structures_mesh": -0.15, "parting_Si1–H2_Å": 2.97, "bonded": "Si to 2 Si and 3 Ti; H to 1 Si and 2 Ti"}}, "at_the_top": {"bonds_to_the_slab_Å": {"Si1–Si(s)": [2.35, 2.8], "Si1–Ti(s)": [2.77, 2.8, 2.84], "H2–Ti(s)": [1.89, 2.04]}, "bader_charge_e": -0.63, "bader_charges_e": {"Si1": -0.16, "H2": -0.47}, "work_function_eV": {"clean": 4.59, "with_it": 4.62}, "d_band_centre_of_the_bonded_atoms_when_clean_eV": 1.05, "largest_move_of_a_slab_atom_Å": 0.49, "wavenumbers_cm-1": "305i 113 178 298 636 1223", "structure_Å": "Si1 0.00 0.00 1.14; H2 -1.82 0.75 0.64; Si(s) -0.57 -0.19 -1.13; Ti(s) 1.71 1.01 -0.80; Ti(s) -1.07 2.19 -0.32; Ti(s) 1.17 -2.05 -0.36; Si(s) -1.44 -2.14 0.05; Ti(s) -3.08 -0.05 -0.76"}}, "run_times": ["a search for a fragment's poses with the learned potential PET-MAD (66 atoms): 129 s on 16 vCPUs (Intel Xeon).", "a search for a step's saddles with the learned potential PET-MAD (66 atoms): 155 s on 16 vCPUs (Intel Xeon).", "rev-vdW-DF2 search for a saddle and its ends in our DFT code, with the learned potential PET-MAD choosing the steps, 2 runs (66 atoms): 168 to 673 s each on 16 vCPUs (AMD EPYC, Intel Xeon).", "rev-vdW-DF2 relaxation of a slab in our DFT code (64 atoms): 52 s on 16 vCPUs (Intel Xeon).", "rev-vdW-DF2 single point on a slab in our DFT code, with a search for lower electronic states, 3 runs (64 to 66 atoms): 15 to 281 s each on 16 vCPUs (AMD EPYC, Intel Xeon).", "r²SCAN+rVV10 single point on a slab in our DFT code, with a search for lower electronic states, 2 runs (64 to 66 atoms): 83 to 273 s each on 16 vCPUs (AMD EPYC, Intel Xeon).", "optB88-vdW single point on a slab in our DFT code, with a search for lower electronic states, 2 runs (64 to 66 atoms): 23 to 37 s each on 16 vCPUs (AMD EPYC, Intel Xeon).", "RPBE single point on a slab in our DFT code, with a search for lower electronic states, 2 runs (64 to 66 atoms): 42 to 58 s each on 16 vCPUs (Intel Xeon).", "searches for saddles and their ends with a learned potential, and not DFT (66 atoms): 14 s on one shared H100.", "rev-vdW-DF2 force constants of an adsorbate by finite differences in our DFT code (66 atoms): 113 s on 16 vCPUs (AMD EPYC)."]}